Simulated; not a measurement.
{"formula": "Y3FeGa3Ge2", "space_group": "P-62m", "property": "magnetic ground state among collinear orders", "method": {"name": "r²SCAN", "program": "dft", "known_error": "On metals of V to Ni other than oxides and halides in our tests, it told rightly whether a magnet has a net moment or is an antiferromagnet in 82 of 96, made strong magnets' net moments 14% too large on average, and gave moments to 13 of 22 that have no magnetic order. Its competing phases and elements may have used any of our builds. Put on one zero, their energies agreed within 0.13 meV per atom in nine of ten, but about one magnetic run in fifty ended in another state."}, "notes": ["The moments are spins alone, and a site's is that within a sphere whose radius is about 0.4 of its atom's shortest bond.", "r²SCAN puts the magnetic metals Cr, Fe and Co too low in energy beside many of their compounds, so one that has been made can seem unstable, most of all where that element is among its competing phases.", "Plain r²SCAN's moments in the antiferromagnetic metals that we tested were about right where the measured ones are large, but 1 to 2 μB too high where those are about 2 μB or less. Plain r²SCAN also gives moments, small or large, to many metals that have no magnetic order."], "caution": "Some of these results are doubtful; see the notes after them.", "values": {"magnetic_order": "antiferromagnetic", "kind_of_order_is_decided_in_this_method": true, "net_moment_μB_per_formula_unit": 0.0, "site_moments_μB": {"Y": [0.04, -0.04], "Fe": [2.14, -2.14]}, "list_of_orders": [{"order": "no moments", "energy_meV_per_magnetic_atom": 0}, {"order": "parallel spins", "energy_meV_per_magnetic_atom": 101}]}, "structure": {"cell": {"a": 6.99, "c": 4.133}, "sites": [["Y", "3f", 0.4054, 0, 0], ["Fe", "1a", 0, 0, 0], ["Ga", "3g", 0.7743, 0, 0.5], ["Ge", "2d", "1/3", "2/3", 0.5]], "relaxed_in": "r²SCAN", "starting_structure": "a calculated one from the Alexandria database"}, "ground_state": {"method": "r²SCAN", "program": "dft", "energy_above_hull_meV_per_atom": 60}, "notes_on_the_results": {"notes": ["By their coarse meshes of k-points, the list's energies can be several meV off.", "Spins are opposed in all of the Fe–Fe pairs at 4.13 Å. The spins form alternating (001) layers, 4.1 Å apart.", "This is the lowest state found from six collinear starts. The list's distances and energies, per Fe, are from rougher runs with fewer k-points, on the structure relaxed from parallel spins. With the two compared states relaxed and with the full k-points, this state lies 248 meV per Fe below parallel spins.", "This order ends lower than any in the list, after a relaxation that shifts atoms by up to 0.04 Å."]}}